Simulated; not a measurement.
{"formula": "Y2NbIr3", "space_group": "P6_3/mmc", "property": "optical response and colour of a metal", "method": {"name": "r²SCAN", "program": "dft", "known_error": "In our tests on 21 metals, its reflectance near 633 nm missed the measured one by 4 percentage points in the median, but by 19 to 28 in copper, TiN and AuAl₂, and in an earlier test by 38 in VN."}, "notes": ["The spectrum is that of independent particles, without local fields or spin–orbit coupling. The free electrons' damping isn't calculated, but taken as 0.1 eV. The transitions between bands are smeared by 0.1 eV, and their lifetimes, which would smooth peaks and dips, are left out.", "A reflectance is a flat surface's at normal incidence, and the colour is that of its mirror reflection in daylight. They and ε are means over polarisations. The film is free-standing and has that mean ε, and the sunlight is AM1.5G. The sphere is far smaller than the wavelength, and a value for a range is a mean over photon energy.", "The lowest plasmon is taken as the first energy at which ε₁ rises through zero with an ε₂ under 2, or under 5 if that zero is sharp. The strongest peak of energy loss can lie far higher. Over 8 eV ε₁ often grazes zero, so the plasmon can be many eV wide, and another zero could have counted. Its energy hasn't been tested against measurement."], "values": {"unscreened_plasma_energy_of_free_electrons_eV": 3.46, "least_unscreened_plasma_energy_over_polarisations_eV": 3.38, "polarisation_of_plasmon_and_onset": "none, as they are those of the mean ε", "lowest_plasmon_eV": 13.77, "interband_onset_eV": null, "reflectance_percent": {"450 nm": 52, "550 nm": 52, "633 nm": 55, "650 nm": 55}, "permittivity_at_633_nm": {"ε1": 4.5, "ε2": 23}, "interband_ε2": {"0.5 eV": 77, "0.75 eV": 30, "1 eV": 22, "1.25 eV": 24, "1.5 eV": 24, "2 eV": 22, "3 eV": 18, "5 eV": 9.8}, "colour_CIELAB": {"L*": 78, "a*": 1, "b*": 0, "C*": 2}, "sunlight_absorbed_by_an_opaque_piece_percent": 44, "daylight_through_a_10_nm_film_percent": 20, "width_of_hyperbolic_range_eV": 0.0, "absorption_of_a_small_sphere_in_water_um2_per_um3": {"400 to 700 nm": 12, "700 to 1350 nm": 4.9}, "mean_interband_ε2_from_800_to_2500_nm": 30}, "structure": {"cell": {"a": 5.607, "c": 8.258}, "sites": [["Y", "4f", "1/3", "2/3", 0.0629], ["Nb", "2a", 0, 0, 0], ["Ir", "6h", 0.8274, 0.6548, 0.25]], "relaxed_in": "r²SCAN", "starting_structure": "a guess, made by putting other elements into another crystal's structure, and relaxing or resizing it with learned potentials"}, "ground_state": {"method": "r²SCAN", "program": "dft", "energy_above_hull_meV_per_atom": 0, "magnetic_order": "none"}, "notes_on_the_results": {"notes": ["The free electrons' plasma energy is 3.46 eV (3.4 across c and 3.6 along c). The mean ε₁ first rises through zero at 1.01 eV, but with an ε₂ of 23 that is too damped to count as a plasmon. The lowest zero that is sharp, or has little loss, is the plasmon at 13.77 eV.", "The mean ε₂ of the transitions between bands is already over 1 at 0.3 eV, the lowest energy that is looked at, so no onset is given. A clear window, in which it stays under 1 just above the plasmon, is looked for only where the plasmon lies under 5 eV.", "At 633 nm, by axis, ε is 9.7 + 23i across c and −5.8 + 22i along c. Depending on the polarisation, it reflects 52% across c and 61% along c, a contrast of 9 points.", "The absorption of a small sphere of it in water has no strong, clear peak between 0.5 and 5 eV, but rises to 54 μm² per μm³ by 5 eV. The sphere's plasmon needs ε₁ near −3.5 and a small ε₂.", "From 1.69 eV to 2.30 eV, ε₁ is negative for one polarisation and positive for another, and that is the widest of several such stretches. But to count as hyperbolic it has to be larger in size than ε₂ in both, and no such range is 0.05 eV wide. Within that stretch it comes nearest at 1.92 eV, where ε is 9.8 + 24i across c and −6.2 + 24i along c."]}, "run_times": {"this_property": ["r²SCAN single point with independent-particle optics (12 atoms, 384 k-points, 216 bands, k·p interpolation between the k-points): 2.7 min on 4 vCPUs (AMD EPYC)."]}}